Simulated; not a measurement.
{"film": "ZrAl3", "face": "D0₂₃-ZrAl₃(110)", "precursor": "ZrBr4", "co_reactants": ["AlI3", "H2"], "about": "A calculated cycle of thermal atomic layer deposition (ALD), in growth on one face of the film itself, so it says nothing of nucleation on another material. Its values are calculated, and use a measurement only where they say so. The precursor and the process may never have been tried, and volatility wasn't calculated. * marks an adsorbed species, (g) a gas and (s) a solid. Formulas show which atoms are joined, and no multiple bonds.", "caveat": "In rev-vdW-DF2's tests of this slab with Cl, CO and an adatom, a finer k-mesh than the energies' moved an energy of adsorption by up to 0.03 eV (1.9%), a wider cell (where the site was the same) by 0.01 eV (0.7%), and more held layers by 0.05 eV (3.6%), where the percentages are of those energies' mean size. The film is taken to be this form of the crystal, though it may grow in another, or be amorphous.", "series": ["Thermal ALD on D0₂₃-ZrAl₃(110) with AlI3 and then H2, in which the metal's precursor changes", "Thermal ALD on D0₂₃-ZrAl₃(110) from ZrBr4, in which the co-reactant changes", "Thermal ALD from ZrBr4 and AlI3 and then H2, in which the film or its face changes"], "conditions": "ZrBr4 at 10 Pa for 2 s, then AlI3 at 100 Pa for 10 s, then H2 at 100 Pa for 10 s, each followed by 5 s in vacuum. Single AlI3 units are in equilibrium with larger molecules, which are taken to land as such units with no barrier.", "method": {"slab": "The slab was cut from the crystal at rev-vdW-DF2's lattice (a = 4.007, c = 17.296 Å), and is 8.6 Å thick, with its lowest 57% of atoms held and Al outermost. In rev-vdW-DF2 it had the lowest surface energy of 26 endings of 5 low-index faces that aren't polar, each in its smallest cell, at chemical potentials midway between those of the film's equilibria with its two neighbouring solids.", "dft": "Plane-wave PAW DFT in our DFT code. Each adsorbed fragment and each step was calculated alone on a slab about 11 to 14 Å wide. Learned potentials proposed poses and paths, and rev-vdW-DF2 gave the structures and the adsorbates' harmonic vibrations. r²SCAN+rVV10, optB88-vdW and RPBE are single points on those. optB88-vdW is close kin to rev-vdW-DF2, so their agreement shows little. RPBE has no dispersion, and can leave a molecule unbound on those structures, which acts as a false barrier to its landing, so its kinetics means little for bulky precursors.", "network": "The steps were listed by rule: the loss of each ligand, the scissions of small fragments, chosen transfers of H and of ligands, and the ways to volatile products. A step outside that list may be faster. A metal complex or silane that any of our cycles doses is taken only in the pose in which it lands, even where a step makes it on the face. Some have a form that is lower by 0.2 to about 2 eV, so such a step can be far too slow. The co-reactant by itself runs on all this cycle's steps, which depend on the precursor's ligands, so its own deposit, and whether growth counts as self-limited, can differ greatly between cycles on one face.", "rates": "Harmonic transition-state theory, on the adsorbates' own modes less a saddle's lowest, with those under 50 cm⁻¹ raised to that, and ideal gases with their full entropy. There's no tunnelling, and equivalent paths count once. Diffusion and a molecule's landing in its adsorbed state are assumed to have no barrier. An atom joins or leaves a solid, with no barrier, as a bare adatom. On a flat face a lone one usually lies well above the solid, so the last ligand may leave more easily at a real step or island. A metal atom can also do so with one of the face's O, as at a kink, and in a further run with one halogen. Either can give etching, which may or may not be real. Where DFT's layers of a compound film's own elements, or of Al or Zn, gather into islands, atoms also pass straight between those and the solids, which can speed etching as well as growth, though a step's values are a lone adatom's. Other atoms first have to leave theirs.", "simulation": "Our own mean-field rate equations, with 15 sites a nm² and nothing fitted to measurements, ran from the clean face for up to 100 cycles. Residues can go on building up for thousands, so even a growth that isn't marked as still changing may later fall, or stop. By-products never return, one with a metal, Si or B but no C or H leaves no faster than its vapour pressure in that functional allows (where it isn't also a reactant, and the calculated solids and 100 Pa of O2 can make it up; RPBE's is often many powers of ten above the others', and can give false etching), and the face keeps its structure. In a cycle, residues stay on top and block the face, and a solid that their chemical potentials favour is only noted. The precursor was also run by itself, on the steps that all its cycles on this face share, and once more with its metal's carbides, nitrides, oxides and phosphides free to grow and one atomic layer of the film within reach. Any carbon of its own can also become graphite, with no barrier, in a third such run, and in no other. In those three its own O, and its N except on a nitride, are crowded as its other fragments are. No other solid has a surface of its own, so the model can miss the growth of an oxide that ends a real window. The cycles ended sooner only where they repeated exactly, or were very slow to integrate. Any others are marked as still changing if their deposit varied by over 5% plus 0.005 atoms a nm² in the last 30, unless they swing. A swing's mean can depend on the time steps. The metal and each calculated compound of the film's two elements can grow, with no barrier to nucleation or to mixing, though a bare metal atom reaches a compound only through its pure solid, and one atomic layer of the earlier film can react in each cycle, or in the whole of a reactant's run by itself. Many windows rest on that depth. Bare foreign adatoms that are under 1e-20 a site name no solid, unless the face also holds islands of them, or bare carbon chains.", "crowding": "A fragment's binding weakens as in DFT's layers of it, or of one with the same two or more atoms other than H, and steeply beyond the densest, which a small cell can make too sharp for a large ligand. Any other, and NH3, is raised by the layer's spreading pressure times its van der Waals footprint, and if it's volatile by at most its binding. Any attraction in DFT's layers is left out, unless single atoms gather into islands. A gas with a calculated vapour pressure counts as volatile above 1e-4 Pa, a sharp switch that can itself start or stop the growth. Only this cycle's own layers lend their curves, so another cycle on this face may crowd the same fragment differently. A molecule that may lie on top of the layer takes almost no room, so one that evaporates slowly can pile up past a layer. A metal complex's saddle is raised as its reactants are, and any other by the mean of its two sides. There are no hydrogen bonds between unlike species, so NH3 and H2O are hindered too much. In 5678 of our rev-vdW-DF2 calculations of a fragment or a saddle in a layer of another, made after this rule was chosen, the mean rise was 0.52 eV, and 0.80 eV by this rule, whose mean error was 0.50 eV (77% of the rises' mean size). 40% of those layers were of O, CO, Cl or F, and 75% on pure metals. A full layer can jam, since a step's products need their whole size in it, which can give a false lack of growth. Growth can be very sensitive to those sizes: making one residue 7% smaller cut one cycle's a hundredfold, and giving fragments that differ only in H their own sizes, in place of one, moved some onsets by over 200 K, in several functionals alike. The model also assumes that H crowds only H, that bare metal atoms crowd only each other, that a co-reactant's own O, N, halogen, Si, B, Al or Zn species crowd only each other (but for O beside a halide or oxide precursor), and that all the rest crowd each other. In DFT's layers those groups do crowd each other. The assumption stands in for a real layer's defects and for reactions on top of it, so the groups' amounts can add up to more than a real face holds. One further run has a single group."}, "checks_against_measurements": ["This model missed our pass mark against published processes (70% of each outcome right, and temperatures within 50 K, better than guessing their median and 75% in order). So did an earlier version, whose cases guided its changes. It ran at its own doses, on flat faces, and is fitted to no case, but wasn't built blind to any. Growth counted, self-limited or not, at any temperature that the paper tried, unless one foreign solid stayed favoured. The figures are rev-vdW-DF2's. Its new cases are too few for a pass. Of 6 processes that grew the metal, it grew it in 3, but all of those are just old cases with one more dose. In 6 that grew an oxide or a nitride, it grew no metal, but nothing else either. For 7 precursors, its temperatures of decomposition were a mean 219 K from the published ones (42% of the absolute temperature; +162 K with its sign), or 120 K (23%; +40 K) if their carbon can become graphite, against 85 K for guessing their median. Many of the published ones are only upper bounds, and one is disputed. On the old cases, which are no test of the changes, it grew the metal in 19 of the 24 that did (RPBE in 4, and rev-vdW-DF2 in 2 if every adsorbate crowds every other), and wrongly in 3 of the 11 that didn't. It was off by 78 K (16%; +58 K) in 18 lowest reported temperatures of growth, against 47 K for guessing, and by 267 K (50%; +255 K) in 8 of decomposition, or 126 K (24%; +37 K) with graphite, against 86 K. Temperatures outside 50 to 650 °C count as those ends, and without graphite 9 of the 15 precursors didn't decompose below 650 °C. Most of the processes that grew the metal burn the ligands of Ru, Rh or Ir, and none confirms the model's growth from a chloride, or of a silicide or an aluminide.", "The model also missed our pass mark on published processes for Co, Cu, Ni, Pt, W and four nitrides, with no silicide or aluminide among them. They were listed beforehand, but the model was then changed after runs on closely related cycles, and a few weren't calculated. In rev-vdW-DF2 it grew the metal in 13 of 15 that did (7 if every adsorbate crowds every other, and 4 in RPBE), though two of those were only a Cu precursor's own decomposition. The count stayed at 13 until more of nitrogen's steps were added, which made it 14, but that came after these results had been seen, so the gain is no test. It grew the metal in just 2 of 12 more that had been set aside as poorer tests. It grew a conducting nitride in 2 of 10 that did, and only from 450 °C. Of 28 that gave an oxide, another nitride or nothing, it wrongly grew the conductor in 11 (4 with that crowding), and nothing in 14. With O₂ or O₃ as the only co-reactant, all 12 processes of Co, Cu, Ni and W really gave oxides, but it gave the metal in 7. It was off by a mean 122 K (23% of the absolute temperature; +89 K with its sign) in 11 lowest reported temperatures of growth, most of all on the nitrides, against 79 K for guessing their median. In 11 temperatures of decomposition, many only bounds and none on Cu or Ni, it was off by 264 K (51%; +264 K), or 135 K (26%; +84 K) with graphite, against 66 K. Those figures count as 650 °C the 2 that didn't grow below that, and the 7 that didn't decompose (1 with graphite).", "Against the tabulated enthalpies of 26 whole reactions of 12 precursors (halides, carbonyls and RuO₄), for each molecule of precursor, the mean absolute error was 1.57 eV (47% of the mean size) in rev-vdW-DF2, 1.59 (47%) in r²SCAN+rVV10, 1.94 (57%) in optB88-vdW and 1.76 (52%) in RPBE. Every one was too far uphill in every method, so the methods' spread doesn't show this error. VASP repeated three of them in all but RPBE, and was a further 0.05 to 0.36 eV uphill (2% to 13% of the error). In rev-vdW-DF2, 93 differences between them of over 0.3 eV (5.1 on average) were 15% off, and 95% had the right sign. So rev-vdW-DF2 missed our pass mark (0.5 eV and 15%). For 3 that burn two precursors' ligands, the mean absolute error was 5.53 eV (8.9% of the mean size) in rev-vdW-DF2, 4.46 (7.1%) in r²SCAN+rVV10, 5.67 (9.1%) in optB88-vdW and 4.88 (7.8%) in RPBE. So rev-vdW-DF2 missed our pass mark (the same).", "Against 15 barriers of small molecules on Ru, Rh, Ir and NiAl, derived from measurements (three are those of functionals that match molecular beams, one of them RPBE), the mean absolute error was 0.41 eV (46% of the mean size) in rev-vdW-DF2, 0.50 (55%) in r²SCAN+rVV10, 0.35 (39%) in optB88-vdW and 0.16 (18%) in RPBE. On average rev-vdW-DF2 put the 7 from the gas 0.56 eV (77%) too low, the 5 splittings on the surface 0.29 eV (31%) too low and the 3 recombinations 0.28 eV (22%) too high. In rev-vdW-DF2, 29 differences between them of over 0.2 eV (0.87 on average) were 58% off, and 86% had the right sign. So rev-vdW-DF2 missed our pass mark (0.2 eV and 25%, with differences under 50% off and 85% right in sign). RPBE met it. Trends between faces are barely tested. No measured case had a halogen, a precursor or a large ligand, or was on Mo or a silicide.", "Against 9 binding energies of H, O and small molecules on Ru, Rh and Ir, derived from measurements, the mean absolute error was 0.33 eV (29% of the mean size) in rev-vdW-DF2, 0.49 (43%) in r²SCAN+rVV10, 0.33 (29%) in optB88-vdW and 0.29 (25%) in RPBE. In rev-vdW-DF2, all of them were too strong. RPBE's error is mostly that of NH₃ and two alkanes, which it binds too weakly or not at all. In rev-vdW-DF2, 7 differences between them of over 0.2 eV (0.61 on average) were 25% off, and 100% had the right sign. So rev-vdW-DF2 missed our pass mark (0.2 eV and 25%, with differences under 50% off and 85% right in sign). Trends between faces are barely tested. No measured case had a halogen, a precursor or a large ligand, or was on Mo or a compound."], "this_network": {"fragments": 37, "steps": {"with a saddle": 43, "with no saddle on their lowest proposed path": 3, "with an estimated top": 3, "dropped, since a fragment of theirs falls apart by itself": 1, "left out for want of a value": 1}, "layers": 5, "left_out": ["AlI* + H* → Al* + HI*"]}, "how_steps_are_given": "Each functional's list is the reaction energy and the barrier (electronic, in eV), and log10 of the rate constant per second at 200, 300 and 400 °C. All are for the bare face, and count from reactants that lie apart, so crowding changes them. A rate is the constant times each reactant's coverage, and a landing's is for one site at its dose's pressure. The bonds and the prefactor are rev-vdW-DF2's, and the prefactor goes with the electronic barrier at 300 °C. The lists of fastest steps rank only scissions, chosen transfers and desorption, and not additions or most other reverse steps, which may be faster.", "cycle": {"simulation": "rev-vdW-DF2's at 400 °C", "outcome": "etching; a dose converts or removes nearly all of the main solid within reach, so the amounts may depend on that assumed depth", "route": "A closed route for one unit of film, which doesn't run at any useful rate. It's pieced together from the commonest steps in any of that simulation's cycles, with a preference for taking up a co-reactant and for ordinary by-products.", "net": {"reaction": "ZrBr4(g) + 13/6 [AlI3]2(g) + 13/2 H2(g) → ZrAl3(s) + 4/3 AlBr3(g) + 13 HI(g)", "electronic energy, and free energy at 200, 300 and 400 °C with each gas at 1 bar, in eV": {"rev-vdW-DF2": [13.52, 9.76, 9.08, 8.41], "r²SCAN+rVV10": [14.36, 10.61, 9.93, 9.26], "optB88-vdW": [14.54, 10.79, 10.11, 9.44], "RPBE": [12.71, 8.95, 8.27, 7.6]}, "agreement": "The functionals agree on the sign at 300 °C, where they differ by up to 1.84 eV, or 20% of its mean size."}, "doses": [{"dose": "ZrBr4", "sum": "17/9 ZrAl3(s) + ZrBr4(g) → 13/9 Zr2Al3(s) + 4/3 AlBr3(g)", "steps": [{"step": "ZrBr4(g) → ZrBr4*", "rev-vdW-DF2": [-2.52, 0.0, 3.6, 3.6, 3.5], "r²SCAN+rVV10": [-2.67, 0.0, 3.6, 3.6, 3.5], "optB88-vdW": [-2.5, 0.0, 3.6, 3.6, 3.5], "RPBE": [-1.15, 0.0, 3.6, 3.6, 3.5]}, {"step": "2/3 ZrAl3(s) → 1/3 Zr2Al3(s) + Al*", "times": "17/6", "reaction_energy_eV": {"rev-vdW-DF2": 0.47, "r²SCAN+rVV10": 0.51, "optB88-vdW": 0.44, "RPBE": 0.42}}, {"step": "ZrBr4* + Al* → ZrBr3* + AlBr*", "note": "Its top is the highest of several saddles.", "rev-vdW-DF2": [0.71, 0.91, 3.1, 4.8, 6.0], "r²SCAN+rVV10": [0.74, 1.03, 1.9, 3.8, 5.1], "optB88-vdW": [0.7, 0.94, 2.8, 4.6, 5.8], "RPBE": [0.47, 0.85, 3.8, 5.4, 6.5], "bonds_at_the_saddle": "Zr–Br 3.49 Å, Br–Al 2.36 Å", "log10_prefactor": 12.8}, {"step": "ZrBr3* → ZrBr2* + Br*", "rev-vdW-DF2": [-0.26, 0.27, 9.8, 10.3, 10.7], "r²SCAN+rVV10": [-0.3, 0.29, 9.7, 10.2, 10.6], "optB88-vdW": [-0.25, 0.27, 9.9, 10.4, 10.7], "RPBE": [-0.43, 0.19, 10.7, 11.1, 11.3], "bonds_at_the_saddle": "Zr–Br 3.41 Å", "log10_prefactor": 12.7}, {"step": "ZrBr2* → ZrBr* + Br*", "rev-vdW-DF2": [0.09, 0.6, 5.7, 6.9, 7.7], "r²SCAN+rVV10": [0.1, 0.68, 5.0, 6.2, 7.1], "optB88-vdW": [0.09, 0.59, 5.9, 7.0, 7.8], "RPBE": [-0.03, 0.53, 6.6, 7.5, 8.2], "bonds_at_the_saddle": "Zr–Br 3.77 Å", "log10_prefactor": 12.2}, {"step": "ZrBr* → Zr* + Br*", "rev-vdW-DF2": [0.72, 1.14, 0.3, 2.4, 3.9], "r²SCAN+rVV10": [0.74, 1.23, -0.6, 1.6, 3.2], "optB88-vdW": [0.75, 1.13, 0.4, 2.5, 4.0], "RPBE": [0.8, 1.19, -0.2, 2.0, 3.5], "bonds_at_the_saddle": "Zr–Br 3.70 Å", "log10_prefactor": 12.4}, {"step": "Al* + Br* → AlBr*", "times": "1/3", "rev-vdW-DF2": [0.38, 0.61, 5.9, 7.0, 7.8], "r²SCAN+rVV10": [0.34, 0.7, 5.0, 6.3, 7.2], "optB88-vdW": [0.37, 0.59, 6.1, 7.2, 8.0], "RPBE": [0.3, 0.61, 5.9, 7.0, 7.8], "bonds_at_the_saddle": "Al–Br 2.96 Å", "log10_prefactor": 12.4}, {"step": "AlBr* + Br* → AlBr2*", "times": "4/3", "rev-vdW-DF2": [-0.08, 0.15, 10.9, 11.2, 11.4], "r²SCAN+rVV10": [-0.01, 0.24, 9.9, 10.3, 10.7], "optB88-vdW": [-0.09, 0.14, 11.0, 11.2, 11.4], "RPBE": [0.01, 0.21, 10.2, 10.6, 10.9], "bonds_at_the_saddle": "Al–Br 3.03 Å", "log10_prefactor": 12.5}, {"step": "AlBr2* + Br* → AlBr3*", "times": "4/3", "rev-vdW-DF2": [0.12, 0.14, 10.7, 11.0, 11.1], "r²SCAN+rVV10": [0.1, 0.14, 10.7, 11.0, 11.2], "optB88-vdW": [0.11, 0.13, 10.8, 11.0, 11.2], "RPBE": [0.21, 0.23, 9.8, 10.2, 10.5], "bonds_at_the_saddle": "Al–Br 2.92 Å", "log10_prefactor": 12.2}, {"step": "AlBr3* → AlBr3(g)", "times": "4/3", "rev-vdW-DF2": [2.38, 2.38, -7.9, -3.7, -0.7], "r²SCAN+rVV10": [2.46, 2.46, -8.8, -4.4, -1.4], "optB88-vdW": [2.33, 2.33, -7.4, -3.3, -0.4], "RPBE": [1.45, 1.45, 2.0, 4.5, 6.2], "log10_prefactor": 17.2}, {"step": "Zr* → Zr(s)", "reaction_energy_eV": {"rev-vdW-DF2": -0.55, "r²SCAN+rVV10": -0.43, "optB88-vdW": -0.56, "RPBE": -0.34}}, {"step": "4/3 Zr(s) + Al* → 1/3 Zr4Al3(s)", "times": "3/4", "reaction_energy_eV": {"rev-vdW-DF2": -1.11, "r²SCAN+rVV10": -1.28, "optB88-vdW": -1.08, "RPBE": -1.08}}, {"step": "1/3 Zr4Al3(s) + Al* → 2/3 Zr2Al3(s)", "times": "3/4", "reaction_energy_eV": {"rev-vdW-DF2": -0.67, "r²SCAN+rVV10": -0.76, "optB88-vdW": -0.67, "RPBE": -0.64}}]}, {"dose": "AlI3", "sum": "13/9 Zr2Al3(s) + 13/6 [AlI3]2(g) → 26/9 ZrAl3(s) + 13 I*", "steps": [{"step": "[AlI3]2(g) → 2 AlI3*", "times": "13/6", "rev-vdW-DF2": [-4.11, 0.0, 3.1, 1.4, 0.2], "r²SCAN+rVV10": [-4.07, 0.0, 4.0, 2.5, 1.1], "optB88-vdW": [-3.98, 0.0, 3.4, 1.7, 0.4], "RPBE": [-2.38, 0.0, -0.9, -1.9, -2.6]}, {"step": "AlI3* → AlI2* + I*", "times": "13/3", "note": "Its lowest proposed path had no saddle. Any further barrier is the height of a pose on that path over the lowest one.", "rev-vdW-DF2": [-0.28, 0.0, 13.0, 13.1, 13.1], "r²SCAN+rVV10": [-0.32, 0.0, 13.0, 13.1, 13.1], "optB88-vdW": [-0.27, 0.0, 13.0, 13.1, 13.1], "RPBE": [-0.39, 0.0, 13.0, 13.1, 13.1], "log10_prefactor": 13.1}, {"step": "AlI2* → AlI* + I*", "times": "13/3", "rev-vdW-DF2": [0.06, 0.16, 10.7, 11.0, 11.2], "r²SCAN+rVV10": [-0.01, 0.18, 10.6, 10.9, 11.1], "optB88-vdW": [0.06, 0.16, 10.7, 11.0, 11.2], "RPBE": [-0.03, 0.15, 10.9, 11.1, 11.3], "bonds_at_the_saddle": "Al–I 3.10 Å", "log10_prefactor": 12.4}, {"step": "AlI* → Al* + I*", "times": "13/3", "rev-vdW-DF2": [-0.43, 0.19, 10.5, 10.8, 11.1], "r²SCAN+rVV10": [-0.4, 0.29, 9.3, 9.9, 10.3], "optB88-vdW": [-0.41, 0.19, 10.4, 10.8, 11.0], "RPBE": [-0.36, 0.25, 9.8, 10.2, 10.6], "bonds_at_the_saddle": "Al–I 3.12 Å", "log10_prefactor": 12.5}, {"step": "1/3 Zr2Al3(s) + Al* → 2/3 ZrAl3(s)", "times": "13/3", "reaction_energy_eV": {"rev-vdW-DF2": -0.47, "r²SCAN+rVV10": -0.51, "optB88-vdW": -0.44, "RPBE": -0.42}}]}, {"dose": "H2", "sum": "13/2 H2(g) + 13 I* → 13 HI(g)", "steps": [{"step": "H2(g) → H2*", "times": "13/2", "rev-vdW-DF2": [-0.06, 0.0, 5.8, 5.7, 5.7], "r²SCAN+rVV10": [-0.05, 0.0, 5.8, 5.7, 5.7], "optB88-vdW": [-0.07, 0.0, 5.8, 5.7, 5.7], "RPBE": [0.01, 0.01, 5.8, 5.7, 5.7]}, {"step": "H2* → 2 H*", "times": "13/2", "note": "Its top is the highest of several saddles.", "rev-vdW-DF2": [-0.5, 0.49, 5.4, 6.1, 6.6], "r²SCAN+rVV10": [-0.6, 0.51, 5.2, 6.0, 6.5], "optB88-vdW": [-0.48, 0.59, 4.4, 5.3, 5.9], "RPBE": [-0.38, 0.65, 3.7, 4.7, 5.4], "bonds_at_the_saddle": "H–H 1.08 Å", "log10_prefactor": 10.4}, {"step": "H* + I* → HI*", "times": "13", "rev-vdW-DF2": [1.87, 1.87, -6.7, -3.2, -0.8], "r²SCAN+rVV10": [2.04, 2.04, -8.5, -4.7, -2.1], "optB88-vdW": [1.9, 1.9, -6.9, -3.4, -1.0], "RPBE": [1.81, 1.82, -6.1, -2.8, -0.4], "bonds_at_the_saddle": "I–H 1.78 Å", "log10_prefactor": 13.3}, {"step": "HI* → HI(g)", "times": "13", "rev-vdW-DF2": [0.38, 0.38, 10.7, 11.4, 11.8], "r²SCAN+rVV10": [0.36, 0.36, 11.0, 11.6, 12.0], "optB88-vdW": [0.41, 0.41, 10.5, 11.2, 11.6], "RPBE": [0.03, 0.03, 13.0, 13.1, 13.1], "log10_prefactor": 14.7}]}]}, "competing_reactions": {"fastest_steps_of_each_reactant_and_ligand": {"ZrBr4*": [{"step": "ZrBr4* + AlI2* → ZrBr3* + AlBrI2*", "note": "In DFT further bonds parted beyond its top.", "rev-vdW-DF2": [0.45, 0.71, 5.3, 6.6, 7.5], "r²SCAN+rVV10": [0.52, 0.81, 4.2, 5.7, 6.8], "optB88-vdW": [0.46, 0.68, 5.6, 6.8, 7.7], "RPBE": [0.41, 0.85, 3.8, 5.4, 6.5], "bonds_at_the_saddle": "Zr–Br 3.49 Å, Br–Al 2.56 Å", "log10_prefactor": 12.8}, {"step": "ZrBr4* → ZrBr3* + Br*", "rev-vdW-DF2": [0.32, 0.79, 4.7, 6.1, 7.2], "r²SCAN+rVV10": [0.4, 0.94, 3.1, 4.8, 6.0], "optB88-vdW": [0.33, 0.76, 5.0, 6.4, 7.4], "RPBE": [0.18, 0.62, 6.4, 7.6, 8.4], "bonds_at_the_saddle": "Zr–Br 5.63 Å", "log10_prefactor": 13.1}, {"step": "ZrBr4* + Al* → ZrBr3* + AlBr*", "values": "as above"}, {"step": "ZrBr4* → ZrBr4(g)", "rev-vdW-DF2": [2.52, 2.52, -8.4, -3.9, -0.8], "r²SCAN+rVV10": [2.67, 2.67, -10.0, -5.2, -1.9], "optB88-vdW": [2.5, 2.5, -8.2, -3.7, -0.6], "RPBE": [1.15, 1.15, 6.3, 8.2, 9.5], "log10_prefactor": 18.3}], "AlI3*": [{"step": "AlI3* → AlI2* + I*", "values": "as above"}, {"step": "ZrBr4* + AlI3* → AlBrI3* + ZrBr3*", "note": "In DFT further bonds parted beyond its top.", "rev-vdW-DF2": [1.53, 1.59, -3.5, -0.6, 1.5], "r²SCAN+rVV10": [1.61, 1.8, -5.8, -2.4, -0.1], "optB88-vdW": [1.4, 1.41, -1.6, 1.1, 2.9], "RPBE": [1.2, 1.46, -2.2, 0.6, 2.5], "bonds_at_the_saddle": "Zr–Br 4.71 Å, Br–Al 2.87 Å", "log10_prefactor": 13.4}, {"step": "AlI3* → AlI3(g)", "rev-vdW-DF2": [2.56, 2.56, -9.4, -4.8, -1.6], "r²SCAN+rVV10": [2.6, 2.6, -9.8, -5.2, -2.0], "optB88-vdW": [2.51, 2.51, -8.9, -4.4, -1.3], "RPBE": [1.51, 1.51, 1.8, 4.4, 6.2], "log10_prefactor": 17.7}], "H2*": [{"step": "H2* → H2(g)", "rev-vdW-DF2": [0.06, 0.06, 11.4, 11.4, 11.3], "r²SCAN+rVV10": [0.05, 0.05, 11.5, 11.4, 11.4], "optB88-vdW": [0.07, 0.07, 11.3, 11.3, 11.2], "RPBE": [-0.01, 0.0, 12.1, 11.9, 11.8], "log10_prefactor": 11.9}, {"step": "H2* → 2 H*", "values": "as above"}, {"step": "H2* + Br* → HBr* + H*", "rev-vdW-DF2": [1.4, 1.53, -5.8, -3.0, -1.2], "r²SCAN+rVV10": [1.46, 1.61, -6.6, -3.8, -1.8], "optB88-vdW": [1.45, 1.59, -6.4, -3.6, -1.6], "RPBE": [1.44, 1.6, -6.4, -3.6, -1.7], "bonds_at_the_saddle": "H–H 1.73 Å, H–Br 1.47 Å", "log10_prefactor": 10.4}]}, "the_precursor_alone": {"about": "One dose and purge of the precursor on the clean face at 400 °C, in rev-vdW-DF2's simulation.", "gases_given_off_less_taken_up_per_nm2": {"ZrBr4(g)": -1.2, "AlBr3(g)": 0.87, "AlBr(g)": 0.32}, "left_on_each_nm2": {"Br*": 1.8}, "one_of_its_routes": "2 ZrAl3(s) + ZrBr4(g) → 3 ZrAl2(s) + 4 Br*", "steps": [{"step": "ZrBr4(g) → ZrBr4*", "values": "as above"}, {"step": "ZrBr4* → ZrBr3* + Br*", "values": "as above"}, {"step": "ZrBr3* → ZrBr2* + Br*", "values": "as above"}, {"step": "ZrBr2* → ZrBr* + Br*", "values": "as above"}, {"step": "ZrBr* → Zr* + Br*", "values": "as above"}, {"step": "Zr* → Zr(s)", "values": "as above"}, {"step": "ZrAl3(s) → ZrAl2(s) + Al*", "times": "2", "reaction_energy_eV": {"rev-vdW-DF2": 0.38, "r²SCAN+rVV10": 0.33, "optB88-vdW": 0.37, "RPBE": 0.32}}, {"step": "1/2 Zr(s) + Al* → 1/2 ZrAl2(s)", "times": "2", "reaction_energy_eV": {"rev-vdW-DF2": -0.83, "r²SCAN+rVV10": -0.98, "optB88-vdW": -0.8, "RPBE": -0.8}}]}, "by_thermodynamics": {"about": "Each reactant's most favourable overall reaction by itself or with the film, whatever its rate, among the calculated solids and this network's gases, by rev-vdW-DF2's free energy at 300 °C.", "ZrBr4": "none", "AlI3": "none", "H2": "none"}, "decomposition_in_the_gas": {"method": "Single points in Gaussian bases in our DFT code, on PBE0-D3(BJ) structures, for the single steps that a search with the learned potential OrbMol-v2 found likeliest. Saddles have transition-state theory's rates, and bonds that break without one a ceiling, from rejoining at every collision. The rates are for 10 Pa of the vapour in 100 Pa of N2, and are forward ones alone, so less is lost where the products rejoin. Surfaces, chains and routes of several steps aren't counted, and can be far faster. Against 5 measured rates of silanes' and aluminium alkyls' eliminations at high pressure, the rates were off by a mean factor of 18.1 in ωB97M-V, 19.8 in PBE0-D3(BJ) and 86.0 in r²SCAN-D4. As free-energy barriers, in ωB97M-V, 8 differences between them of over 0.2 eV (0.68 on average) were 29% off, and 100% had the right sign. So ωB97M-V missed our pass mark (tenfold, with differences under 50% off and 85% right in sign). No transition metal's rate was checked, nor the slowing at low pressure. These rates aren't in the simulation.", "ZrBr4": {"fastest_at_400_°C": "ZrBr4 → ZrBr3 + Br", "log10 of a ceiling on the calculated channels' forward rate per second at 200, 300 and 400 °C": {"ωB97M-V": [-26.1, -18.9, -14.0], "PBE0-D3(BJ)": [-27.4, -20.0, -14.9], "r²SCAN-D4": [-28.3, -20.7, -15.5], "ωB97M(2)": [-27.6, -20.1, -15.0], "CCSD(T)": [-27.6, -20.1, -15.0]}}, "AlI3": {"fastest_at_400_°C": "AlI3 → AlI2 + I", "log10 of a ceiling on the calculated channels' forward rate per second at 200, 300 and 400 °C": {"ωB97M-V": [-21.0, -15.3, -11.3], "PBE0-D3(BJ)": [-20.9, -15.2, -11.2], "r²SCAN-D4": [-20.4, -14.8, -10.9], "ωB97M(2)": [-22.0, -16.1, -12.0], "CCSD(T)": [-21.9, -16.1, -12.0]}, "notes_on_the_results": {"doubts": ["The splitting of Al2I6 isn't counted as decomposition. In ωB97M-V, 14.1% of the formula units in 10 Pa are single AlI3 at 100 °C, and 100% at 400 °C. The total lacks their reactions with each other, and the oligomers' own channels."]}}, "H2": {"fastest_at_400_°C": "H2 → 2 H", "log10 of a ceiling on the calculated channels' forward rate per second at 200, 300 and 400 °C": {"ωB97M-V": [-39.8, -31.6, -25.8], "PBE0-D3(BJ)": [-38.0, -30.1, -24.5], "r²SCAN-D4": [-39.4, -31.3, -25.6], "ωB97M(2)": [-39.8, -31.6, -25.8], "CCSD(T)": [-40.2, -31.9, -26.1]}}}}, "simulated_growth": {"about": "Simulated every 25 °C. Growth is the metal's atoms a nm² in the last cycle, and counts from 0.15. It's unlimited, as in chemical vapour deposition, if it's over 30 or if a dose of the precursor by itself still deposits over a quarter as much after 200 to 1,900 s of it, on the shared steps, which lack any traps or routes that this cycle's add. That deposit may then still be changing, by tenfold or more. What one reactant deposits otherwise is named at about that share, and etching is a net loss of the metal. Such rates assume an endless supply of gas. Self-limited growth needn't be saturated, since the cycle may clear the residues that stop a reactant by itself. A window is where growth is self-limited, the metal's share of the deposit is within 9 at.% of the film's, the precursor doesn't go on depositing with its residues, and no foreign solid is named. One is named only if it's favoured at the end of every dose (in unlimited growth, of the precursor's), among the elements and the incomplete set of compounds, nearly all binary, that were calculated. The face also has to hold over one atom a nm² of each of its foreign elements, even if only in whole ligands, so a solid may be favoured within a window too. Of several, the one that gains most for each of its atoms is named, though another may be more stable. All four functionals put every checked deposition from a halide, a carbonyl or RuO4 too far uphill, by about half of its enthalpy's mean size, so a lack of growth, or etching, may be false even where they agree.", "doubt": "In rev-vdW-DF2 at 350 to 400 °C a dose converts or removes nearly all of the main solid in the one layer within reach, so with a deeper reach it might go on. Near or below the simulated amounts of I*, DFT's layers rebuild the face or react, so their saturation is unsure, and a real face may go on reacting.", "rev-vdW-DF2": {"outcomes": {"50 to 125 °C": "no growth of ZrAl3, with solid ZrI3 favoured", "150 to 275 °C": "no growth of ZrAl3", "300 to 325 °C": "etching", "350 to 650 °C": "etching; a dose converts or removes nearly all of the main solid within reach, so the amounts may depend on that assumed depth"}, "°C": [100, 150, 200, 250, 300, 350, 400], "Zr in a cycle": [0.0091, 0, 0, -0.0066, -0.3, -3.8, -3.8], "Al in a cycle": [0.006, 0, 0, -0.02, -0.9, -11, -11], "Zr from the precursor alone": [0, 0, 0, 0, 0, 0, 0], "still_changing_in_the_last_cycle": "100 °C", "where_the_film_loses_almost_only_Al,_which_can't_last": "75 °C", "at_275_°C_where_the_cycles_give_no_growth": {"left_on_each_nm2": {"I*": 3.9, "Br*": 0.051}}}, "r²SCAN+rVV10": {"outcomes": {"50 to 75 °C": "no growth of ZrAl3, with solid ZrI3 favoured", "100 °C": "no growth of ZrAl3", "125 °C": "no growth of ZrAl3, with solid ZrI3 favoured", "150 to 350 °C": "no growth of ZrAl3", "375 to 400 °C": "no growth of ZrAl3; a dose converts or removes nearly all of the main solid within reach, so the amounts may depend on that assumed depth", "425 to 650 °C": "etching; a dose converts or removes nearly all of the main solid within reach, so the amounts may depend on that assumed depth"}, "°C": [100, 150, 200, 250, 300, 350, 400], "Zr in a cycle": [0, 0, 0, 0, 0, 0, -0.081], "Al in a cycle": [-0.012, 0, 0, 0, 0, -0.011, -0.24], "Zr from the precursor alone": [0, 0, 0, 0, 0, 0, 0], "still_changing_in_the_last_cycle": "125 °C", "where_the_film_loses_almost_only_Al,_which_can't_last": "100 °C", "at_400_°C_where_the_cycles_give_no_growth": {"left_on_each_nm2": {"I*": 2.2, "Al*": 0.16}}}, "optB88-vdW": {"outcomes": {"50 to 175 °C": "no growth of ZrAl3, with solid ZrI3 favoured", "200 to 250 °C": "no growth of ZrAl3", "275 to 300 °C": "etching", "325 to 650 °C": "etching; a dose converts or removes nearly all of the main solid within reach, so the amounts may depend on that assumed depth"}, "°C": [100, 150, 200, 250, 300, 350, 400], "Zr in a cycle": [0, -0.0069, 0, -0.064, -1.9, -3.8, -3.8], "Al in a cycle": [-0.013, -0.021, 0, -0.19, -5.6, -11, -11], "Zr from the precursor alone": [0, 0, -0.0079, 0, 0, 0, 0], "where_the_film_loses_almost_only_Al,_which_can't_last": "75 °C", "at_250_°C_where_the_cycles_give_no_growth": {"left_on_each_nm2": {"I*": 3.8, "Br*": 0.16, "ZrI4*": 0.059}}}, "RPBE": {"outcomes": {"50 to 225 °C": "no growth of ZrAl3", "250 to 275 °C": "etching", "300 to 650 °C": "etching; a dose converts or removes nearly all of the main solid within reach, so the amounts may depend on that assumed depth"}, "°C": [100, 150, 200, 250, 300, 350, 400], "Zr in a cycle": [0, 0, -0.01, -0.4, -3.8, -3.8, -3.8], "Al in a cycle": [0, 0, -0.03, -1.2, -11, -11, -11], "Zr from the precursor alone": [0, 0, 0.0066, 0, 0, -0.0076, "etches all within reach"], "at_225_°C_where_the_cycles_give_no_growth": {"left_on_each_nm2": {"I*": 2.0}}}, "rev-vdW-DF2, if every adsorbate crowds every other": {"50 to 75 °C": "no growth of ZrAl3", "100 °C": "no growth of ZrAl3, with solid ZrI3 favoured", "125 to 275 °C": "no growth of ZrAl3", "300 to 325 °C": "etching", "350 to 650 °C": "etching; a dose converts or removes nearly all of the main solid within reach, so the amounts may depend on that assumed depth"}, "rev-vdW-DF2, if a metal atom can join or leave the film with one halogen, as at a kink": {"50 °C": "no growth of ZrAl3, with solid ZrI3 favoured", "75 to 225 °C": "no growth of ZrAl3", "250 to 275 °C": "etching", "300 to 650 °C": "etching; a dose converts or removes nearly all of the main solid within reach, so the amounts may depend on that assumed depth"}}, "one_simulated_cycle": {"about": "Cycle 3 of rev-vdW-DF2's simulation at 400 °C, on each nm². Only the largest amounts are given.", "doses": [{"dose": "ZrBr4", "gases_given_off_less_taken_up": {"ZrBr4(g)": -1.6, "AlBr3(g)": 1.1, "AlBr2I(g)": 0.5, "ZrI4(g)": 0.33, "AlBr(g)": 0.31, "AlI3(g)": 0.17, "AlBrI2(g)": 0.13}, "left_after_its_purge": {"I*": 2.0, "Br*": 1.4}, "change_in_solids": {"ZrAl3(s)": -3.7, "ZrAl2(s)": 3.2, "Zr2Al3(s)": 0.74, "ZrAl(s)": 0.041, "Zr4Al3(s)": 0.024}}, {"dose": "AlI3", "gases_given_off_less_taken_up": {"AlI(g)": 25, "AlI3(g)": -18, "ZrI4(g)": 5.0, "AlBrI2(g)": 1.5, "I2(g)": 0.6, "I(g)": 0.093}, "left_after_its_purge": {"I*": 5.8}, "change_in_solids": {"ZrAl2(s)": -3.2, "Zr2Al3(s)": -0.74, "ZrAl3(s)": -0.077, "ZrAl(s)": -0.041, "Zr4Al3(s)": -0.024}}, {"dose": "H2", "gases_given_off_less_taken_up": {"HI(g)": 0.97, "H2(g)": -0.49, "I2(g)": 0.086, "I(g)": 0.03}, "left_after_its_purge": {"I*": 4.7}, "change_in_solids": {}}]}, "simulated_window_up_to_400_°C": {"rev-vdW-DF2": "none", "r²SCAN+rVV10": "none", "optB88-vdW": "none", "RPBE": "none", "agreement": "No functional has one.", "rev-vdW-DF2, if every adsorbate crowds every other": "none", "rev-vdW-DF2, if the steps whose tops weren't found have no barrier": "none", "rev-vdW-DF2, if a metal atom can join or leave the film with one halogen, as at a kink": "none"}}